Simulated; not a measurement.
{"formula": "Li2CaCdSb2", "space_group": "Pmc2_1", "property": "effective masses", "method": {"name": "r²SCAN without spin–orbit coupling or phonons, as the bare bands' conductivity masses, averaged over each edge's carriers at 300 K", "program": "The DFT code and BoltzTraP2 26.3.1", "known_error": "In our tests against HSE06 with spin–orbit coupling, r²SCAN's mean masses were 8% off for the electrons of 12 semiconductors and 13% off for the holes of nine, which were mostly too light."}, "notes": ["A carrier's mass is the harmonic mean over directions.", "The distance to the next band is the least at one k-point, among the states within 0.1 eV of the edge.", "Spin–orbit coupling on its heavy atoms can change the masses markedly.", "Coordinates of k are in the reciprocal axes of the conventional cell.", "The remaining notes are on the crystal's structure and ground state.", "With spin–orbit coupling a gap in r²SCAN is usually too narrow, so it needn't be nearer the real one than the gap without."], "caution": "The crystal's structure or ground state is in some doubt; see the notes after the results.", "structure": {"cell": {"a": 4.541, "b": 8.485, "c": 7.688}, "sites": [["Li", "2a", 0, 0.1781, 0], ["Li", "2b", 0.5, 0.0757, 0.3239], ["Ca", "2a", 0, 0.4308, 0.3947], ["Cd", "2b", 0.5, 0.3026, 0.7316], ["Sb", "2a", 0, 0.1276, 0.626], ["Sb", "2b", 0.5, 0.3648, 0.1099]], "relaxed_in": "r²SCAN", "starting_structure": "a calculated one, made by putting other elements into a structure from the Materials Project or the Crystallography Open Database and relaxing it with the learned potential PET-OMat"}, "values": {"electron_mass_mₑ": 0.66, "electron_masses_by_direction_mₑ": {"along a": 0.43, "along b": 0.78, "along c": 1.1}, "electron_density_of_states_mass_mₑ": 0.92, "effective_density_of_conduction_states_at_300_K_per_cm3": 2.2e+19, "conduction_bottom_at": "near k = (0.5, 0.42, 0)", "distance_to_the_next_conduction_band_eV": 0.25, "hole_mass_mₑ": 0.39, "hole_masses_by_direction_mₑ": {"along a": 0.16, "along c": 0.72, "along b": 4.4}, "hole_density_of_states_mass_mₑ": 1.4, "effective_density_of_valence_states_at_300_K_per_cm3": 4e+19, "valence_top_at": "near k = (0, 0.2, 0)", "distance_to_the_next_valence_band_eV": 0.02}, "ground_state": {"method": "r²SCAN", "program": "dft", "energy_above_hull_meV_per_atom": 23, "magnetic_order": "none"}, "notes_on_the_results": {"notes": ["The remaining notes are on the crystal's structure and ground state.", "Without spin–orbit coupling, a narrow gap in r²SCAN of a compound of Sb, Te, Hg or Tl can be too wide as well as too narrow."]}, "run_times": {"this_property": ["r²SCAN single point with band energies, 2 runs (12 atoms, 90 k-points): 32 s (bands at 1 k-point) and 57 s (bands at 45 k-points) on 4 vCPUs (Intel Xeon).", "r²SCAN single point with band energies, 5 runs (12 atoms, 90 k-points): from 12 s (bands at 250 k-points) to 34 s (bands at 320 k-points) on 16 vCPUs, summing to 89 s.", "BoltzTraP2, band interpolation and Boltzmann transport (12 atoms, 5 bands, 703 irreducible k-points): 25 s on 4 vCPUs (AMD EPYC).", "Together these used 31 vCPU-minutes."]}}